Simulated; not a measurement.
{"film": "amorphous In–Ga–Zn oxide (In:Ga:Zn = 5:1:3)", "defect": "an oxygen vacancy", "method": "Plane-wave PAW DFT in VASP 6.6.1, with the potentials In_d, Ga_d_GW, Zn, O and H, at 450 eV, in a periodic amorphous cell of about 72 metal atoms, made self-consistent at the one k-point (¼, ¼, ¼). Each run begins with a rough one in PBEsol, which in a charged cell gives a BRMIX warning, as it starts from neutral atoms. Every run is a single point at a structure that r²SCAN relaxed in our DFT code, in a cell that a learned potential had quenched. A defect's structure is a minimum from a search about one site. It needn't be the lowest there, nor its charge the stable one. The cell has one defect for about 100 O, and a uniform background cancels any charge. Its O are matched to the perfect film's by the least movement, which also names any vacant site, and a distance from the defect is from the nearest of that site and its H. r²SCAN and LAK are meta-GGAs, and HSE06 is a screened hybrid. A hyperfine coupling, as ESR or ENDOR sees it, is between the cell's one unpaired electron and a nucleus, with the atoms at rest, scalar relativity and no spin–orbit coupling. It has an isotropic (Fermi contact) part and a dipolar one, and its principal values include both. The core's polarisation is included for O, and left out for the metals. The nuclear g-factors are 5.586 for ¹H, −0.758 for ¹⁷O, 1.231 for ¹¹⁵In, 1.344 for ⁶⁹Ga and 0.350 for ⁶⁷Zn, from PySCF's table. An atom's spin is that within its own sphere, so the atoms' spins add up to less than one, and H's small sphere holds only about 37% of a neutral H atom's. The spread is the share of the atoms over which the spin lies, by the participation ratio of their spins' sizes. The pattern's standard deviation is that in field of all the ESR lines together, resolved splittings included, from the couplings of all the cell's In, Ga and H, taken as those isotopes, over all directions, at a g of 2 and in a much greater field. It isn't one line's width, and where one nucleus gives most of it, ESR may see separate lines. In, Ga and Zn count as bonded to O within 2.65, 2.35 and 2.5 Å, and to H within 2.45, 2.2 and 2.25, and H to O within 1.3.", "film's_making": "The film is modelled by 6 cubic, periodic and stoichiometric cells of 168 atoms, with no surface and no hydrogen of their own. A learned potential cooled each from a melt, at 10 K/ps from 1,900 to 700 K, at no pressure. 2 more of this film's cells were dropped for beginning to crystallise. r²SCAN relaxed the cells to zero pressure, though a cube keeps a shear stress of about 1 GPa, and aged them: it put a vacancy (neutral, and +2) or a proton at each O, or a hydride beside each metal atom, relaxed, undid that and relaxed again, and kept any form that was over 0.04 eV lower with no O–O or metal–metal bond. A wider search can still find lower ones. A sputtered or ALD film isn't made so, and its structure may differ.", "known_errors": "Such a form is almost never the stable one, and many sites have none. Of about 2,100, 99% lay over the mean of the two neighbouring charges in HSE06, and a neutral H atom by 1.7 to 3.2 eV. In eight small radicals in r²SCAN, each element's largest principal values were on average within 3% of those of PySCF with all electrons. In another, whose spin lies in a p orbital of O, r²SCAN's isotropic part there was 50% too large, and HSE06's 4%. At a Zn with spin in its d shell, the core's term that is left out can exceed the isotropic coupling. In six defects' cells in r²SCAN, four k-points moved the largest isotropic coupling by at most 3%, though in three the gap closed, so a larger cell, which wasn't tried, might not hold the electron so. LAK's and HSE06's values are at r²SCAN's structure, and would differ at their own. No second code has repeated a film.", "lab_check": "Against the largest principal values at ten nuclei, of interstitial Zn in ZnSe, H in CaF₂, muonium in MgO and the radicals ZnH, GaO and InO, HSE06's median miss was 5%, with eight within 30%, which passes our bars of 15% and three quarters. r²SCAN's was 5%, and LAK's 6%. But the only Ga and In among them, in GaO and InO, were 46 and 68% too small in HSE06, 30 and 44% in r²SCAN, and 10 and 12% in LAK. We found no measured coupling of a vacancy, or in a film.", "series": "Hyperfine couplings: oxygen vacancies in amorphous In–Ga–Zn oxide (In:Ga:Zn = 5:1:3)", "cell": {"name": "cell 3, site 125", "atoms_with_no_defect": "In40 Ga8 Zn24 O96", "side_Å": 12.96, "film's_density_g/cm³": 6.31}, "charge": "+1", "metals_about_the_vacant_site_in_the_perfect_film": "In4", "atoms_within_4_Å_of_the_defect_or_described_below,_by_their_numbers_in_this_cell,_xyz_in_Å": "the vacant site: 0.00 0.00 0.00; In 24: 0.78 -1.37 -1.21; In 0: -1.85 0.52 -1.35; In 34: 1.18 2.14 -0.08; O 159: -0.86 2.20 -0.73; In 22: -0.67 0.27 2.46; O 119: -1.30 -1.50 -1.69; O 166: 0.69 1.71 1.96; O 118: 0.65 -1.43 2.22; O 88: 2.97 1.15 0.30; O 147: 0.90 -0.66 -3.25; O 137: -3.43 -0.12 -0.25; O 91: 1.63 2.18 -2.23; O 94: -2.21 1.63 2.20; O 127: 0.52 -3.43 -0.74; O 140: -1.87 -3.11 0.89; In 6: 0.20 -3.46 1.40; O 121: 2.84 -1.96 -1.44; Zn 50: 2.75 -1.63 2.11; O 120: -1.78 0.70 -3.44; In 36: -1.48 -1.48 -3.80", "about_this_form": ["In r²SCAN this form's highest filled level lies over the conduction edge or within 0.6 eV of it, so in a larger cell the band may take its electrons."], "electrons": "one more than O²⁻, OH⁻, H⁻ and H₂ need", "spin's_spread": {"r²SCAN": 0.044, "LAK": 0.04, "HSE06": 0.035}, "atom_with_the_most_spin_in_its_sphere": {"r²SCAN": "In 24", "LAK": "In 24", "HSE06": "In 24"}, "nuclei,_which_are_any_H_and_the_atoms_with_the_most_spin_or_contact_density": [{"nucleus": "¹¹⁵In of atom 24", "neighbours": "O at 2.14, 2.14, 2.15 and 2.16 Å; nearest metal In at 3.15 Å", "from_the_defect_Å": 1.99, "in_the_perfect_film": "O at 2.10, 2.11, 2.12, 2.13 and 2.14 Å; nearest metal In at 3.13 Å", "moved_from_there_Å": 0.14, "spin_in_s,_p_and_d": {"r²SCAN": "0.110 0.090 0.003", "LAK": "0.120 0.100 -0.001", "HSE06": "0.127 0.089 0.005"}, "isotropic_coupling_MHz": {"r²SCAN": 3403, "LAK": 3591, "HSE06": 3587}, "principal_values_MHz": {"r²SCAN": [3311, 3312, 3587], "LAK": [3490, 3493, 3792], "HSE06": [3489, 3491, 3782]}}, {"nucleus": "¹⁷O of atom 119", "neighbours_(and_how_many_O_each_metal_has)": "In at 2.12 Å (6 O), In at 2.12 Å (4 O), In at 2.14 Å (4 O), In at 2.23 Å (6 O)", "from_the_defect_Å": 2.61, "in_the_perfect_film": "In at 2.06 Å (5 O), In at 2.12 Å (5 O), In at 2.16 Å (6 O), In at 2.23 Å (5 O)", "moved_from_there_Å": 0.18, "spin_in_s,_p_and_d": {"r²SCAN": "0.008 0.060 0.000", "LAK": "0.008 0.064 0.000", "HSE06": "0.008 0.060 0.000"}, "isotropic_coupling_MHz": {"r²SCAN": -68.1, "LAK": -69.9, "HSE06": -72.6}, "principal_values_MHz": {"r²SCAN": [-56.0, -56.3, -92.1], "LAK": [-58.0, -58.3, -93.3], "HSE06": [-59.9, -60.4, -97.5]}}, {"nucleus": "¹⁷O of atom 121", "neighbours_(and_how_many_O_each_metal_has)": "In at 2.16 Å (4 O), In at 2.17 Å (5 O), In at 2.23 Å (6 O), In at 2.23 Å (6 O)", "from_the_defect_Å": 3.74, "in_the_perfect_film": "In at 2.14 Å (5 O), In at 2.17 Å (5 O), In at 2.24 Å (6 O), In at 2.27 Å (6 O)", "moved_from_there_Å": 0.06, "spin_in_s,_p_and_d": {"r²SCAN": "0.004 0.042 0.000", "LAK": "0.004 0.045 0.000", "HSE06": "0.004 0.042 0.000"}, "isotropic_coupling_MHz": {"r²SCAN": -33.8, "LAK": -34.9, "HSE06": -35.0}, "principal_values_MHz": {"r²SCAN": [-25.4, -25.7, -50.3], "LAK": [-26.6, -26.8, -51.4], "HSE06": [-26.3, -26.5, -52.1]}}, {"nucleus": "¹¹⁵In of atom 0", "neighbours": "O at 2.03, 2.05, 2.10 and 2.12 Å; nearest metal In at 3.18 Å", "from_the_defect_Å": 2.35, "in_the_perfect_film": "O at 2.05, 2.08, 2.16, 2.16 and 2.23 Å; nearest metal In at 3.13 Å", "moved_from_there_Å": 0.2, "spin_in_s,_p_and_d": {"r²SCAN": "0.005 0.001 0.003", "LAK": "0.003 0.000 0.003", "HSE06": "0.006 0.002 0.002"}, "isotropic_coupling_MHz": {"r²SCAN": 154, "LAK": 102, "HSE06": 158}, "principal_values_MHz": {"r²SCAN": [147, 149, 164], "LAK": [96, 98, 114], "HSE06": [151, 153, 170]}}, {"nucleus": "¹¹⁵In of atom 36", "neighbours": "O at 2.06, 2.12, 2.21, 2.23, 2.28 and 2.57 Å; nearest metal In at 3.18 Å", "from_the_defect_Å": 4.34, "in_the_perfect_film": "O at 2.05, 2.06, 2.17, 2.20 and 2.33 Å; nearest metal Zn at 3.20 Å", "moved_from_there_Å": 0.13, "spin_in_s,_p_and_d": {"r²SCAN": "0.004 0.001 0.000", "LAK": "0.004 0.001 0.000", "HSE06": "0.004 0.001 0.000"}, "isotropic_coupling_MHz": {"r²SCAN": 130, "LAK": 106, "HSE06": 121}, "principal_values_MHz": {"r²SCAN": [129, 129, 133], "LAK": [104, 104, 109], "HSE06": [119, 119, 124]}}, {"nucleus": "¹¹⁵In of atom 22", "neighbours": "O at 2.04, 2.07, 2.12 and 2.17 Å; nearest metal Zn at 2.95 Å", "from_the_defect_Å": 2.57, "in_the_perfect_film": "O at 2.03, 2.12, 2.18, 2.24 and 2.28 Å; nearest metal Zn at 3.00 Å", "moved_from_there_Å": 0.28, "spin_in_s,_p_and_d": {"r²SCAN": "0.002 0.000 0.001", "LAK": "0.001 0.000 0.001", "HSE06": "0.002 0.001 0.001"}, "isotropic_coupling_MHz": {"r²SCAN": 67.9, "LAK": 38.2, "HSE06": 66.3}, "principal_values_MHz": {"r²SCAN": [66.0, 66.2, 71.6], "LAK": [36.3, 36.7, 41.7], "HSE06": [64.1, 64.2, 70.6]}}], "ESR_pattern's_standard_deviation_mT": {"whole": {"r²SCAN": 350.4, "LAK": 369.2, "HSE06": 369.2}, "without_the_nucleus_that_adds_most": {"r²SCAN": 24.7, "LAK": 17.8, "HSE06": 24.3}}, "run_times": ["r²SCAN single point with spin, and hyperfine couplings, in VASP (167 atoms): 3,313 s on 16 vCPUs (AMD EPYC).", "LAK single point with spin, and hyperfine couplings, in VASP (167 atoms): 2,919 s on 16 vCPUs (Intel Xeon).", "HSE06 single point with spin, and hyperfine couplings, in VASP (167 atoms): 3,261 s on 32 vCPUs (Intel Xeon)."]}